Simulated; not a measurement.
{"molecule": "AlMe2(OiPr)", "what": "The cross section and rate for the ionisation of isopropoxodimethylaluminium (DMAI) by electrons, with its polarisability, in the gas", "formula": "C5H13AlO", "ligands": {"Me": "methyl", "OiPr": "isopropoxo"}, "about": "Each species is calculated as one molecule in vacuum, in its lowest form found. Molecules are chosen to fill series, and some have never been made.", "series": ["The ions of MMe2(OiPr), in the gas", "The ions of Al(OiPr)X2, in the gas", "The ions of AlMe2X, in the gas", "The ions of AlMeₙ(OiPr), in the gas", "The ions of AlMe₃₋ₙ(OiPr)ₙ, in the gas"], "method": {"structure": "The lowest form found of the neutral, a singlet, from starts that the learned potential OrbMol-v2 proposed. It was relaxed in ωB97X-D3(BJ), in PySCF.", "cross_section": "The binary-encounter-Bethe (BEB) model of Kim and Rudd (Phys. Rev. A 50, 3954), a formula with no fitted constant, on the binding and kinetic energies of Hartree–Fock orbitals from PySCF 2.15.1. Those are in def2-TZVP. The level with the largest share (83%) of the orbital that ωB97X-D3(BJ)'s ion lacks is moved to ωB97M-V's vertical ionisation energy, as is any that lies above that, and the others keep Hartree–Fock's energies, which are often too deep. The rates depend strongly on those levels, so they're rougher than the peak. It's the total over all the ions that a collision gives, but leaves out excitation followed by autoionisation. Orbitals of like energies are listed together. Atoms beyond Ne have that basis uncontracted, and SBKJC core potentials, after Huo and Kim (Chem. Phys. Lett. 319, 576). Ionisation from those cores is left out.", "on_G₀W₀'s_levels": "The same sum, on ωB97X-D3(BJ)'s orbitals in that basis, with their binding energies from PySCF's G₀W₀ (density-fitted, by analytic continuation), and with no level moved. Each estimates a band of the photoelectron spectrum, without spin–orbit coupling, though beyond about 20 eV a real band often breaks up into satellites. Levels that DFT puts deeper than 40 eV only keep DFT's energies, and are marked so. A level's make-up is Löwdin's, in the free atoms' orbitals.", "dipole_and_polarisability": "ωB97M-V without its VV10 term, in PySCF, with all electrons in x2c-TZVPPall and diffuse functions. The polarisability is the electronic part alone, from the dipole in small static fields."}, "checks_against_measurements": ["On 13 measured peak cross sections of main-group molecules (etchants, CO2 and halides of Si, Ga, Ge and Sn), BEB on Hartree–Fock's levels is off by a mean of 1.54 Å² (20.6%), and it misses the limits that were set beforehand (20% in values, 50% in their differences, and 85% of those with the right sign). Its mean signed error is -9.8%, and its largest is 3.71 Å². Its differences between related molecules are 38% off, and 10 of the 11 that are clearly not zero have the right sign. On those 13, BEB on G₀W₀'s levels is off by 22.7%, and misses the limits too. On 7 more (alcohols, oxides of nitrogen and C2H2), which are too few to judge, the two are off by 12.5% and 20.6%, or 16.1% and 19.5% with a rough value for SiMe4.", "The rates, and the cross sections away from the peak, aren't checked.", "On 240 measured photoelectron bands up to 20 eV, of 50 small closed-shell molecules with no metal (matched in order), G₀W₀ is off by a mean of 0.24 eV (1.6%) and at most 1.0 eV, which passes the limit of 3% that was set beforehand. On 58 measured first bands of closed shells, many with heavy atoms, G₀W₀ is off by a mean of 0.15 eV (1.3%) and at most 0.5 eV, which passes the limit of 3% that was set beforehand. Radicals' aren't checked.", "On 16 measured polarisabilities (of hydrides, halides, three metallocenes and OsO4), ωB97M-V is off by a mean of 0.31 Å³ (3.6%), which passes the limit of 6% that was set beforehand, as do its trends. It had no case like this one, so this counts as unchecked."], "vertical_ionisation_energy_eV": {"ωB97M-V": 9.7, "PBE0-D3(BJ)": 9.31, "r²SCAN-D4": 9.03, "B2GP-PLYP-D3(BJ)": 9.67, "CCSD(T)": 9.87}, "Hartree–Fock_orbitals_[binding_eV,kinetic_eV,electrons]": [[10.7, 30.1, 2, "moved to the ionisation energy"], [11.5, 50.8, 2], [11.7, 42.9, 2], [12.7, 26.8, 2], [13.6, 33.7, 2], [14.1, 37.1, 2], [14.5, 25.5, 6], [14.5, 29.9, 4], [14.7, 24.9, 2], [16.0, 34.8, 2], [16.4, 31.9, 2], [18.2, 34.8, 2], [21.3, 39.4, 2], [24.8, 31.9, 4], [25.2, 35.1, 2], [27.9, 40.3, 2], [35.6, 67.9, 2], [305.2, 435.9, 10], [558.3, 794.4, 2]], "BEB_cross_section_Å²": {"10 eV": 0.0423, "12 eV": 0.397, "15 eV": 1.74, "20 eV": 5.88, "30 eV": 11.9, "50 eV": 16.9, "70 eV": 18.0, "100 eV": 17.6, "200 eV": 14.0, "500 eV": 8.18, "1000 eV": 4.95}, "its_peak": {"eV": 75, "Å²": 18.1}, "BEB_rate_coefficient_for_Maxwellian_electrons_m³_per_s": {"kT = 2 eV": {"value": 3e-16, "with_the_methods'_highest_and_lowest_ionisation_energies": [2.8e-16, 3.8e-16]}, "kT = 3 eV": {"value": 2.8e-15, "with_the_methods'_highest_and_lowest_ionisation_energies": [2.7e-15, 3.1e-15]}, "kT = 5 eV": {"value": 2e-14, "with_the_methods'_highest_and_lowest_ionisation_energies": [2e-14, 2.2e-14]}, "kT = 10 eV": {"value": 1.2e-13, "with_the_methods'_highest_and_lowest_ionisation_energies": [1.2e-13, 1.2e-13]}}, "on_G₀W₀'s_levels": {"G₀W₀_levels_[binding_eV,kinetic_eV,electrons,make-up]": [[10.1, 36.7, 2, "62% C 2p"], [10.3, 53.8, 2, "63% O 2p, 25% C 2p"], [10.7, 42.5, 2, "38% C 2p, 36% O 2p"], [12.1, 28.6, 2, "61% C 2p"], [12.7, 33.8, 2, "57% C 2p, 32% H 1s"], [13.0, 38.1, 2, "46% C 2p, 26% O 2p"], [13.7, 29.2, 4, "55% C 2p, 33% H 1s"], [13.8, 25.8, 6, "58% C 2p, 36% H 1s"], [14.0, 24.7, 2, "60% C 2p, 36% H 1s"], [14.7, 33.3, 2, "60% C 2p"], [15.3, 31.6, 2, "60% C 2p, 21% H 1s"], [16.7, 34.2, 2, "45% C 2p, 31% O 2p"], [19.2, 40.7, 2, "27% H 1s, 27% C 2s"], [21.9, 32.7, 4, "52% C 2s, 38% H 1s"], [22.4, 35.9, 2, "48% C 2s, 33% H 1s"], [24.3, 42.0, 2, "51% C 2s, 22% H 1s"], [30.1, 67.4, 2, "61% O 2s"], [279.2, 435.5, 10, "99% C 1s", "DFT's"], [522.0, 793.8, 2, "100% O 1s", "DFT's"]], "BEB_cross_section_Å²": {"12 eV": 0.511, "15 eV": 2.44, "20 eV": 7.14, "30 eV": 13.8, "50 eV": 19.1, "70 eV": 20.1, "100 eV": 19.5, "200 eV": 15.3, "500 eV": 8.91, "1000 eV": 5.38}, "its_peak": {"eV": 72, "Å²": 20.1}, "BEB_rate_coefficient_for_Maxwellian_electrons_m³_per_s": {"kT = 2 eV": 3.7e-16, "kT = 3 eV": 3.5e-15, "kT = 5 eV": 2.5e-14, "kT = 10 eV": 1.4e-13}, "agreement": "Its first level, at 10.06 eV, is 4% above ωB97M-V's vertical ionisation energy. Its peak is 11% above that on Hartree–Fock's levels, and its rate at kT = 3 eV is 25% above theirs."}, "in_ωB97M-V": {"dipole_moment_D": 0.92, "mean_polarisability_Å³": 13.9}, "atoms_in_ωB97X-D3(BJ)_Å": "Al 0.000 0.000 0.000; C -1.874 -0.322 -0.405; H -2.409 -0.709 0.480; H -2.005 -1.049 -1.222; H -2.387 0.611 -0.694; C 0.645 1.262 1.342; H -0.176 1.780 1.863; H 1.290 2.035 0.888; H 1.258 0.756 2.108; C 3.140 -0.465 -2.152; C 2.563 -0.877 -0.801; C 3.059 -2.252 -0.363; O 1.149 -0.894 -0.882; H 4.241 -0.434 -2.121; H 2.774 0.533 -2.440; H 2.830 -1.182 -2.928; H 2.887 -0.134 -0.043; H 2.636 -2.522 0.617; H 2.745 -3.015 -1.094; H 4.158 -2.272 -0.284", "run_times": ["ωB97X-D3(BJ) relaxations of a neutral species, with its vibrations, and its single points in four functionals and with spin–orbit coupling, and its ions at that structure, its Hartree–Fock orbitals and its dipole in small fields, in PySCF (20 atoms): 692 s on 8 vCPUs (AMD EPYC).", "ωB97X-D3(BJ) single points of a neutral and its cation, with the neutral's Hartree–Fock orbitals and G0W0 levels, in PySCF (20 atoms): 74 s on 8 vCPUs (Intel Xeon)."]}